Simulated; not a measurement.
{"formula": "Cs2HfI6", "space_group": "Fm-3m", "property": "refractive index and optical absorption", "method": {"name": "r²SCAN+rVV10 by independent particles, moved to HSE06's gap, without excitons, local fields, phonons or spin–orbit coupling", "program": "dft", "known_error": "In our tests on 54 crystals with direct gaps over 1.2 eV, it missed the refractive index measured below the gap by 3% on average, while Abbe numbers were about a quarter too high, and absorption near the edge was often only half the measured."}, "notes": ["If p, d or f levels of I form a band edge, spin–orbit coupling mixes them, which can brighten a weak or forbidden transition, though not one that parity forbids.", "The onsets share the error of HSE06's gap. In our tests on 150 semiconductors to which it gave 1 to 4 eV, HSE06 missed the measured gap by 0.3 eV on average, and was up to about 1 eV too narrow in ionic ones.", "Coordinates of k are in the reciprocal axes of the conventional cell.", "The remaining notes are on the crystal's structure and ground state.", "The gap of a halide in r²SCAN+rVV10 is typically 25 to 35% too narrow, by our tests.", "With spin–orbit coupling a gap in r²SCAN+rVV10 is usually too narrow, so it needn't be nearer the real one than the gap without."], "caution": "Some of these results are doubtful; see the notes after them.", "values": {"refractive_index_at_long_wavelengths": 2.08, "electronic_permittivity": 4.34, "refractive_index_at_589_nm": 2.21, "abbe_number": 9.7, "onset_of_direct_absorption_at_1_per_μm_eV": 3.2, "onset_above_band_gap_eV": 0.17, "onset_of_direct_absorption_at_10_per_μm_eV": 3.38, "direct_absorption_at_589_nm_per_μm": 0, "efficiency_of_an_ideal_solar_cell_0.5_μm_thick_by_direct_absorption_percent": 3.0}, "structure": {"cell": {"a": 11.579}, "sites": [["Cs", "8c", 0.25, 0.25, 0.25], ["Hf", "4a", 0, 0, 0], ["I", "24e", 0.2456, 0, 0]], "relaxed_in": "r²SCAN+rVV10", "starting_structure": "a measured one from the Crystallography Open Database"}, "ground_state": {"method": "r²SCAN+rVV10", "program": "dft", "energy_above_hull_meV_per_atom": 0, "magnetic_order": "none"}, "notes_on_the_results": {"notes": ["Every transition is moved up by 0.61 eV, which makes the least direct gap 3.05 eV, as in HSE06. That is also its band gap, to within 0.02 eV.", "The transition across r²SCAN+rVV10's least direct gap, at a point near k = (0.4, 0, 0), is forbidden or nearly so: its Kane energy 2|p|²/m is under 0.01 eV. The first transition at that point whose mean Kane energy is 1 eV or more lies 0.36 eV higher.", "Up to 10 eV, the mean ε₂, smoothed, has peaks of 6.6 at 3.6 eV and 7.2 at 7.5 eV.", "Sunlight (AM1.5G) offers 1.7 mA/cm² above the band gap of 3.03 eV, of which a film 500 nm thick on a mirror, with no reflection at its front, absorbs 1.2. With only the radiative loss of a perfect absorber with that gap, a film's efficiency would be 3.0%.", "Spin–orbit coupling, which is left out, narrows the least direct gap by 0.26 eV, and may move the onsets by as much."]}, "run_times": {"this_property": ["HSE06 single point with band energies (9 atoms, 3×3×3 k-mesh, bands at 4 k-points): 29 s on 16 vCPUs (AMD EPYC).", "r²SCAN+rVV10 single point with independent-particle optics, 2 runs (9 atoms, 4×4×4 k-mesh): 29 s (1 k-point for the optics, 26 empty bands) and 3.0 min (70 empty bands) on 4 vCPUs (AMD EPYC).", "Together these used 22 vCPU-minutes."]}}